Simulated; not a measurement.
{"formula": "PdH6C4O4", "space_group": "P2_1/m", "property": "Bader charges", "method": {"name": "r²SCAN+rVV10, with Bader's analysis of the density", "program": "our DFT code", "known_error": "In our tests on over 100 crystals, our DFT code's and VASP's mean charges of an element differed by 0.01 e in the median, and by about 0.3 e at most, in perchlorates, where our DFT code's match a calculation with all the electrons."}, "notes": ["Sites are numbered by element in the order of the structure's list, and are given only where an element's atoms differ by 0.05 e or more.", "A Bader charge is not an oxidation state: in a salt it's usually smaller, and in an alloy it also counts how the atoms share the space.", "Our own script averages the atoms' charges, and gives any maximum of the density on a bond between two like atoms of a non-metal or metalloid to those atoms."], "caution": "The crystal's structure or ground state is in some doubt; see the notes after the results.", "structure": {"cell": {"a": 7.353, "b": 5.775, "c": 7.705, "beta": 97.21}, "sites": [["Pd", "2a", 0, 0, 0], ["H", "2e", 0.3534, 0.25, 0.5805], ["H", "2e", 0.543, 0.25, 0.3552], ["H", "4f", 0.1707, 0.0954, 0.46], ["H", "4f", 0.3989, 0.5965, 0.8287], ["C", "2e", 0.1132, 0.25, 0.7005], ["C", "2e", 0.2057, 0.25, 0.5377], ["C", "2e", 0.3344, 0.25, 0.1377], ["C", "2e", 0.5327, 0.25, 0.2124], ["O", "4f", 0.0814, 0.0539, 0.7634], ["O", "4f", 0.2595, 0.0538, 0.1099]], "relaxed_in": "r²SCAN+rVV10", "starting_structure": "a measured one from the Crystallography Open Database"}, "values": {"mean_charges_e": {"Pd": 0.97, "H": 0.07, "C": 0.82, "O": -1.16}, "charges_of_unlike_sites_e": {"C1": 1.66, "C2": -0.03, "C3": 1.65, "C4": -0.02}, "mean_basin_volumes_Å3": {"Pd": 15.9, "H": 6.6, "C": 8.0, "O": 15.3}}, "ground_state": {"method": "r²SCAN+rVV10", "program": "our DFT code", "energy_above_hull_meV_per_atom": 184, "magnetic_order": "none"}, "notes_on_the_results": {"notes": ["The basins leave out 9% of the cell, where the density is under 0.001 electrons per bohr³.", "The remaining notes are on the crystal's structure and ground state.", "Its volume ends 6% smaller than in the measured structure from which it began. The calculation leaves out thermal and zero-point expansion.", "In our tests on compounds of Rh, Ir, Pd, Pt or Au with oxygen or a halogen, so narrow a gap in r²SCAN+rVV10 was typically 45 to 65% narrower than HSE06's, which may itself be too wide."]}, "run_times": {"this_property": ["Our DFT code, r²SCAN+rVV10 single point with Bader charges (30 atoms, 120 k-points): 19 s on 16 vCPUs (AMD EPYC)."]}}